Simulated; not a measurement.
{"formula": "Ag2MgSiSe3S", "space_group": "Cm", "property": "point defect", "of": {"defect": "Se on S's site"}, "method": {"name": "r²SCAN supercell at one k-point, searched from several starting structures in PBEsol, corrected for its size, and set against HSE06's band edges", "program": "VASP 6.6.1, with our DFT code for the band edges and the permittivity, and pydefect 0.10.1 for the correction", "known_error": "This sort of defect wasn't checked systematically, but donors' levels deeper than 0.1 eV were 0.4 eV from measured ones on average, and anion vacancies' 0.6 eV; formation energies were 0.5 eV off for Schottky and Frenkel pairs, nearly all in halides, and a like calculation of neutral oxygen vacancies was 0.8 eV off."}, "notes": ["Charges from +2 to −2 were calculated, in a supercell of 48 atoms whose images lie 10.8 Å apart. There, at one mean-value k-point, away from Γ, VASP relaxed 15 defect structures with PBEsol, and then, with r²SCAN, the best at each charge that the defect held. A relaxation stops, often at its first step in the second functional, once it is predicted to gain under 4 meV more in the first or 8 meV in the second, and that gain is counted. One that runs out of steps may have up to 50 meV left. The size correction (after Kumagai and Oba) uses a static permittivity of 8.3 to 8.6 by axis.", "An electron that might trap itself beside it wasn't sought. Only the nearest neighbours are listed, so longer bonds may be left out.", "The remaining notes are on the crystal's structure and ground state.", "r²SCAN puts Cu's and Ag's filled d levels too high, so such a compound's gap is typically 0.6 to 1.1 eV too narrow, and can close."], "caution": "Some of these results are doubtful; see the notes after them.", "structure": {"cell": {"a": 7.998, "b": 8.095, "c": 7.183, "beta": 123.52}, "sites": [["Ag", "4b", 0, 0.2327, 0], ["Mg", "2a", 0.4898, 0, 0.482], ["Si", "2a", 1.0006, 0, 0.4858], ["Se", "2a", 0.6573, 0, 0.2548], ["Se", "4b", 0.1082, 0.2273, 0.7121], ["S", "2a", 0.1167, 0, 0.2787]], "relaxed_in": "r²SCAN", "starting_structure": "a calculated one from the Open Quantum Materials Database"}, "values": {"host_band_gap_eV": 1.9, "stable_charges": [0], "transition_levels": [], "formation_energy_with_fermi_level_at_valence_band_top_eV": {"0": -0.13}, "formation_energy_with_fermi_level_in_mid_gap_eV": -0.13, "growth_for_these_energies": {"favours_the_defect": "most", "chemical_potentials_from_elements_at_0_K_eV": {"Se": 0.0, "S": -0.42}, "in_equilibrium_with": ["the phases into which the crystal would decompose, in its place", "solid Mg₂SiS₄ from the Materials Project", "solid Mg₂SiSe₄ from the Materials Project"]}}, "ground_state": {"method": "r²SCAN", "program": "our DFT code", "energy_above_hull_meV_per_atom": 54, "magnetic_order": "none"}, "notes_on_the_results": {"notes": ["Its formation energy is below zero at every Fermi level, so either the crystal takes up this defect in bulk, or a competing phase that would limit it isn't listed.", "Aligned by the mean electrostatic potential, HSE06's valence-band top lies 0.41 eV below r²SCAN's, and its conduction-band bottom 0.16 eV above r²SCAN's, whose gap is 1.34 eV with the supercell's settings. Unless it is said below, a deep level stays put while those edges move, so its depth changes by that edge's shift.", "The defect is neutral at every Fermi level, with no level in the gap.", "At a charge of 0, it has 1 Si at 2.29 Å, 1 Mg at 2.60 Å and 2 Ag at 2.61 Å, where S had 1 Si at 2.15 Å, 1 Mg at 2.49 Å and 2 Ag at 2.52 Å.", "These energies put the crystal 54 meV per atom above its competing phases of other formulas, so it is taken as level with them, which narrows the chemical potentials' range or fixes them.", "With the Fermi level at the valence-band top, the formation energy is 5.47 eV at a charge of −2. By these runs that charge is never stable, and in a larger cell the defect may not keep it.", "No growth is in equilibrium with so unstable a crystal. Its own atoms' chemical potentials are on average 0.05 eV higher than those that are used, and one element's may be many times that, which would shift the formation energies, but not the levels."]}, "run_times": {"this_property": ["Our DFT code, r²SCAN single point (8 atoms, 60 k-points): 12 s on 4 vCPUs (AMD EPYC).", "Our DFT code, HSE06 single point with band energies (8 atoms, 75 k-points, bands at 1 k-point): 1.7 min on 16 vCPUs (AMD EPYC).", "Our DFT code, r²SCAN single point with band energies (8 atoms, 100 k-points, bands at 4 k-points): 18 s on 4 vCPUs (AMD EPYC).", "Our DFT code, r²SCAN DFPT Γ-point phonons, permittivity and Born charges with their ground state (8 atoms, 128 k-points, further k-points of its own for the field's response): 88 s on 16 vCPUs (AMD EPYC).", "pydefect, finite-size charge corrections, 13 runs: 2 to 3 s each on 4 vCPUs, summing to 32 s.", "Its runs, timed or not, include those on the perfect crystal, and any on an element, but not those behind its hull of competing phases."]}}